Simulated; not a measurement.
{"formula": "LaY6Pd3", "space_group": "Cmc2_1", "property": "Bader charges", "method": {"name": "r²SCAN, with Bader's analysis of the density", "program": "our DFT code", "known_error": "In our tests on over 100 crystals, our DFT code's and VASP's mean charges of an element differed by 0.01 e in the median, and by about 0.3 e at most, in perchlorates, where our DFT code's match a calculation with all the electrons."}, "notes": ["Sites are numbered by element in the order of the structure's list, and are given only where an element's atoms differ by 0.05 e or more.", "A Bader charge is not an oxidation state: in a salt it's usually smaller, and in an alloy it also counts how the atoms share the space.", "Our own script averages the atoms' charges, and gives any maximum of the density on a bond between two like atoms of a non-metal or metalloid to those atoms.", "Electrons between the atoms, as in an electride, count as an atom's unless the density has a maximum there."], "values": {"mean_charges_e": {"La": 0.64, "Y": 1.2, "Pd": -2.6}, "charges_of_unlike_sites_e": {"Y1": 0.91, "Y2": 1.44, "Y3": 1.38, "Y4": 1.03, "Pd1": -2.43, "Pd2": -2.69}, "mean_basin_volumes_Å3": {"La": 32.1, "Y": 21.9, "Pd": 37.9}}, "structure": {"cell": {"a": 11.354, "b": 13.308, "c": 7.335}, "sites": [["La", "4a", 0, 0.1856, 0], ["Y", "4a", 0, 0.2703, 0.4604], ["Y", "4a", 0, 0.4718, 0.1165], ["Y", "8b", 0.1714, 0.0411, 0.6194], ["Y", "8b", 0.2217, 0.311, 0.7706], ["Pd", "4a", 0, 0.0755, 0.3271], ["Pd", "8b", 0.1914, 0.3949, 0.4049]], "relaxed_in": "r²SCAN", "starting_structure": "a calculated one from the Alexandria database"}, "ground_state": {"method": "r²SCAN", "program": "our DFT code", "energy_above_hull_meV_per_atom": 53, "magnetic_order": "none"}, "run_times": {"this_property": ["Our DFT code, r²SCAN single point with Bader charges (20 atoms, 180 k-points): 44 s on 16 vCPUs (Intel Xeon)."]}}